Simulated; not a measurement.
{"formula": "C10H10O2S2", "space_group": "P2_1", "property": "band gap", "method": {"name": "HSE06, without phonons or spin–orbit coupling, but for the values that name the coupling", "program": "dft", "known_error": "In our tests on crystals of molecules or rare-gas atoms, HSE06's gap was 2 to 4.6 eV narrower than our G₀W₀'s and 3.8 narrower than one measured band gap, though 0.3 above one edge of absorption."}, "notes": ["HSE06's band edges were sought on its k-mesh, at points where the ground state's bands lie at or near their edges, and where its own levels pointed to a narrower gap. So a place that symmetry doesn't fix is usually taken from those bands, and is only rough.", "Coordinates of k are in the reciprocal axes of the conventional cell."], "structure": {"cell": {"a": 5.843, "b": 9.802, "c": 8.36, "beta": 97.78}, "sites": [["C", "2a", 0.0147, 0, 0.1832], ["C", "2a", 0.0228, 0.4398, 0.9697], ["C", "2a", 0.1296, 0.8432, 0.9852], ["C", "2a", 0.1082, 0.1364, 0.6898], ["C", "2a", 0.2064, 0.9668, 0.2923], ["C", "2a", 0.321, 0.8086, 0.0957], ["C", "2a", 0.3219, 0.2164, 0.7377], ["C", "2a", 0.3641, 0.87, 0.2498], ["C", "2a", 0.4292, 0.3151, 0.6587], ["C", "2a", 0.4583, 0.799, 0.6529], ["H", "2a", -0.0232, 0.1642, 0.7653], ["H", "2a", 0.037, 0.1547, 0.5652], ["H", "2a", 0.0964, 0.7958, 0.8673], ["H", "2a", 0.1083, 0.5732, 0.7815], ["H", "2a", 0.1399, 0.0274, 0.7079], ["H", "2a", 0.1731, 0.468, 0.054], ["H", "2a", 0.2338, 0.0154, 0.4095], ["H", "2a", 0.2839, 0.8252, 0.5979], ["H", "2a", 0.4818, 0.6888, 0.6567], ["H", "2a", 0.5038, 0.3442, 0.227], ["O", "2a", 0.1139, 0.3167, 0.4008], ["O", "2a", 0.3684, 0.518, 0.4584], ["S", "2a", 0.3395, 0.3714, 0.4611], ["S", "2a", 0.4696, 0.1875, 0.9289]], "relaxed_in": "r²SCAN+rVV10", "starting_structure": "a measured one from the Crystallography Open Database"}, "values": {"band_gap_eV": 4.24, "gap_type": "indirect", "valence_top_at": "zone-boundary point k = (0.5, 0, −0.5)", "conduction_bottom_at": "near k = (0.15, 0, −0.3)", "least_direct_gap_eV": 4.39, "least_direct_gap_at": "near k = (0.4, 0, −0.5)", "band_gap_with_spin_orbit_eV": 4.24}, "ground_state": {"method": "r²SCAN+rVV10", "program": "dft", "energy_above_hull_meV_per_atom": 179, "band_gap_eV": 3.53, "magnetic_order": "none"}, "notes_on_the_results": {"notes": ["Spin–orbit coupling doesn't change the gap in r²SCAN on this structure, and so is taken not to change HSE06's.", "The remaining notes are on the crystal's structure and ground state.", "Its volume ends 8% smaller and its cell's b ends 6% shorter than in the measured structure from which it began. The calculation leaves out thermal and zero-point expansion."]}, "run_times": {"this_property": ["HSE06 single point with band energies (48 atoms, 12 k-points, bands at 9 k-points): 69 s on 16 vCPUs (Intel Xeon).", "r²SCAN single point, 2 runs (48 atoms): 14 s (24 k-points) and 27 s (90 k-points) on 16 vCPUs (Intel Xeon).", "r²SCAN single point with band energies, 3 runs (48 atoms, 24 k-points): from 17 s (bands at 10 k-points) to 80 s (bands at 77 k-points) on 16 vCPUs (Intel Xeon), summing to 2.0 min.", "r²SCAN+SOC single point with band energies (48 atoms, 24 k-points, with a search for the band edges over many further k-points): 2.7 min on 16 vCPUs (Intel Xeon).", "Together these used 1.7 vCPU-hours.", "Of these, the runs added for a study of the band edges with spin–orbit coupling (methods run: r²SCAN, r²SCAN+SOC) used 86 vCPU-minutes.", "A calculation may also rest on runs that weren't added for it."]}}